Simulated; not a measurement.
{"material": "amorphous Ta₆₈Al₂₅Zr₇ oxide", "family": "optical oxide films and glasses", "design": {"base": "Ta", "second": "Zr", "second_percent": 7, "third": "Al", "third_percent": 25, "fourth": null, "fourth_percent": 0}, "nominal_atomic_percent": {"Al": 7.78, "O": 68.9, "Ta": 21.15, "Zr": 2.18}, "method": "One cell of this glass, which learned potentials quenched from the melt and DFT then relaxed. One cell's values scatter about the glass's. Springs kept the hot anions from pairing. So fast a quench leaves more disorder than a real glass has, and the composition may really crystallise or unmix. VASP then calculated the cells in r²SCAN+rVV10 at one k-point, without spin. A cell counts as relaxed if no force is over 0.15 eV/Å. A learned potential proposes how the ions follow a strain or a field, and directions in which it slides are pinned. That can leave one cell's modulus a fifth too high. The moduli are Voigt's averages, an upper bound. Neighbours are counted within 1.32 times the cation's usual distance to its three nearest anions, and their means are over the cations. The mean bond length averages each kind of bond's median. The formation energy is from the elements' crystals and molecules, whose runs had their own cutoff and k-meshes, with no correction. The electrons' responses are plain r²SCAN's. The spectrum is of independent electrons on a finer mesh, with the empty bands raised by HSE06's shift. Tauc's line is fitted where α is 30,000 to 200,000 per cm, and no gap is given where it ends well below the cells' lowest transitions. The index is at 633 nm, from ε∞ in a finite field, with that spectrum's dispersion.", "check_against_measurements": {"summary": "Against measurements on dense films and bulk glasses of oxides and oxynitrides, this method's mean error, and its root-mean-square error in a change, were: density 1% low and 5% (45 cases); Young's modulus 18% low and 21% (29 cases); index 1% high and 3% (34 cases); dielectric constant κ 3% low and 37% (76 cases); Tauc gap 13% low and 23% (31 cases, and 1 with no value). Over amorphous materials of all sorts, they were 1% high and 2% for 50 bond lengths, and 1% high and 13% for 53 coordination numbers. No formation energy or thermal conductivity was compared.", "properties": {"density": {"bar": "met", "least_change_taken_as_resolved": "12%"}, "Young's modulus": {"bar": "missed, with an error in a change of 21% (23% among films), against a bar of 11% and 64% for predicting no change", "least_change_taken_as_resolved": "26%"}, "refractive index": {"bar": "missed, with an error in a change of 4.1% among films, against a bar of 3.5% and 19% for predicting no change", "least_change_taken_as_resolved": "7%"}, "dielectric constant κ": {"bar": "missed, with an error in a change of 37% (45% among films), against a bar of 15% and 90% for predicting no change", "least_change_taken_as_resolved": "57%"}, "Tauc gap": {"bar": "missed, with an error in a change of 23%, against a bar of 9% and 39% for predicting no change", "least_change_taken_as_resolved": "26%"}, "mean bond length": {"bar": "missed, with an error in a change of 2.7% among films, against a bar of 2% and 22% for predicting no change", "least_change_taken_as_resolved": "4%"}, "mean coordination number": {"bar": "missed, with an error in a change of 13% (15% among films), against a bar of 10% and 69% for predicting no change", "least_change_taken_as_resolved": "17%"}}}, "atoms_in_the_cell": {"Al": 8, "O": 68, "Ta": 20, "Zr": 3}, "density_g_per_cm3": 6.569, "youngs_modulus_gpa": 102.597, "mean_coordination": 5.355, "mean_bond_length_angstrom": 1.944, "formation_energy_ev_per_atom": -3.107, "static_dielectric_constant": 15.495, "refractive_index": 2.002, "tauc_gap_ev": 4.811, "bulk_modulus_gpa": 71.259, "shear_modulus_gpa": 40.712, "electronic_dielectric_constant": 3.865, "hse06_gap_between_levels_at_gamma_ev": 4.44, "failures": [], "structure_from_the_learned_potential": {"cubic_cell_side_angstrom": 11.029, "positions_angstrom": {"Al": [[2.891, 1.974, 5.242], [8.964, 9.402, 3.855], [3.979, 5.037, 4.578], [5.881, 4.14, 8.861], [4.774, 1.148, 7.804], [10.238, 6.52, 2.177], [5.811, 2.902, 6.073], [5.142, 7.824, 1.587]], "O": [[3.749, 0.682, 1.204], [10.519, 2.739, 0.548], [8.895, 2.89, 9.389], [4.384, 1.761, 6.139], [10.828, 1.145, 2.971], [7.881, 0.128, 8.72], [3.801, 6.235, 5.955], [10.011, 7.247, 7.322], [6.02, 0.431, 3.108], [0.539, 7.676, 2.265], [3.166, 0.107, 7.877], [1.771, 8.113, 5.205], [3.191, 7.827, 10.073], [6.166, 0.965, 0.128], [10.313, 10.323, 7.921], [10.278, 10.266, 4.58], [5.892, 10.811, 7.223], [5.184, 3.956, 10.478], [7.831, 4.483, 0.47], [5.268, 2.979, 1.786], [1.526, 0.916, 5.677], [5.173, 6.523, 0.302], [2.093, 10.518, 10.016], [7.582, 9.868, 4.858], [5.966, 7.314, 4.947], [1.435, 3.806, 2.449], [10.205, 4.303, 7.283], [4.162, 1.644, 9.42], [6.85, 1.721, 5.323], [4.784, 5.585, 8.523], [9.004, 7.638, 3.69], [10.572, 5.501, 3.591], [5.903, 2.695, 7.854], [1.461, 8.493, 8.002], [6.571, 7.173, 2.324], [8.125, 1.424, 1.718], [0.434, 4.245, 9.7], [3.265, 1.366, 3.661], [10.029, 10.77, 0.234], [9.643, 1.438, 6.333], [3.84, 8.193, 7.425], [9.22, 5.787, 9.408], [9.121, 7.364, 1.068], [5.292, 9.582, 1.691], [2.203, 5.87, 8.449], [2.126, 2.897, 7.873], [7.261, 9.563, 10.948], [2.606, 5.153, 0.177], [4.777, 5.243, 3.055], [10.876, 8.5, 10.352], [0.305, 1.434, 9.055], [1.171, 5.488, 6.19], [5.477, 4.528, 5.631], [3.52, 7.62, 2.132], [2.795, 3.708, 4.93], [2.365, 9.772, 3.076], [10.685, 5.213, 0.899], [6.682, 8.1, 7.758], [7.518, 4.926, 3.179], [2.344, 5.967, 3.831], [0.116, 2.985, 4.776], [4.594, 10.188, 4.671], [8.494, 9.879, 2.138], [5.014, 9.728, 9.457], [8.671, 8.649, 9.313], [2.26, 2.433, 10.897], [7.143, 5.098, 8.028], [7.938, 6.063, 5.898]], "Ta": [[2.317, 7.142, 6.676], [1.212, 3.962, 0.646], [3.881, 10.844, 2.959], [9.356, 4.305, 10.557], [9.168, 8.956, 0.187], [6.857, 9.593, 8.872], [10.866, 1.001, 4.969], [8.95, 5.66, 7.49], [9.892, 1.191, 1.401], [6.815, 10.852, 1.526], [1.084, 4.404, 7.94], [2.075, 7.841, 3.239], [0.973, 4.554, 4.27], [6.199, 10.988, 5.283], [3.249, 9.391, 8.841], [3.793, 6.094, 10.079], [2.12, 1.238, 9.308], [10.599, 8.649, 8.501], [7.414, 6.597, 3.948], [4.639, 2.066, 0.306]], "Zr": [[6.04, 4.848, 1.661], [5.826, 6.47, 6.737], [9.472, 1.23, 8.274]]}}, "structure_relaxed_by_dft": {"cubic_cell_side_angstrom": 10.952, "positions_angstrom": {"Al": [[2.895, 1.943, 5.219], [8.939, 9.303, 3.815], [3.953, 5.008, 4.544], [5.835, 4.117, 8.795], [4.787, 1.128, 7.741], [10.101, 6.49, 2.216], [5.83, 2.883, 6.008], [5.102, 7.798, 1.557]], "O": [[3.656, 0.642, 1.187], [10.434, 2.715, 0.563], [8.811, 2.908, 9.345], [4.419, 1.714, 6.064], [10.733, 1.096, 2.995], [7.832, 0.173, 8.742], [3.753, 6.18, 5.917], [9.984, 7.203, 7.216], [5.989, 0.434, 3.116], [0.483, 7.646, 2.24], [3.182, 0.091, 7.813], [1.731, 8.062, 5.175], [3.149, 7.77, 10.046], [6.067, 0.964, 0.124], [10.255, 10.291, 7.844], [10.259, 10.096, 4.6], [5.896, 10.71, 7.181], [5.056, 3.982, 10.393], [7.745, 4.508, 0.452], [5.191, 2.962, 1.778], [1.563, 0.868, 5.697], [5.146, 6.512, 0.282], [2.038, 10.442, 9.924], [7.545, 9.739, 4.804], [5.875, 7.269, 4.89], [1.442, 3.722, 2.462], [10.12, 4.23, 7.222], [4.159, 1.638, 9.339], [6.876, 1.698, 5.277], [4.737, 5.535, 8.431], [8.969, 7.541, 3.621], [10.469, 5.414, 3.575], [5.902, 2.673, 7.791], [1.472, 8.454, 7.943], [6.536, 7.164, 2.293], [8.036, 1.456, 1.68], [0.435, 4.204, 9.647], [3.259, 1.36, 3.627], [9.983, 10.726, 0.168], [9.534, 1.409, 6.261], [3.845, 8.095, 7.397], [9.2, 5.802, 9.33], [9.023, 7.286, 1.038], [5.227, 9.552, 1.684], [2.172, 5.818, 8.413], [2.206, 2.881, 7.772], [7.213, 9.494, 10.897], [2.57, 5.14, 0.232], [4.731, 5.251, 3.02], [10.823, 8.414, 10.27], [0.323, 1.511, 8.91], [1.148, 5.439, 6.156], [5.461, 4.502, 5.569], [3.49, 7.631, 2.135], [2.795, 3.676, 4.914], [2.234, 9.745, 3.096], [10.606, 5.184, 0.929], [6.65, 8.041, 7.705], [7.451, 4.867, 3.137], [2.312, 5.919, 3.789], [0.158, 2.914, 4.8], [4.54, 10.07, 4.654], [8.523, 9.866, 2.12], [4.985, 9.65, 9.434], [8.623, 8.624, 9.23], [2.285, 2.422, 10.81], [7.1, 5.077, 7.985], [7.891, 6.034, 5.826]], "Ta": [[2.276, 7.083, 6.646], [1.188, 3.922, 0.666], [3.816, 10.72, 2.947], [9.297, 4.322, 10.497], [9.137, 8.895, 0.191], [6.805, 9.553, 8.808], [10.822, 0.921, 4.976], [8.894, 5.626, 7.421], [9.807, 1.156, 1.412], [6.77, 10.81, 1.493], [1.076, 4.33, 7.878], [2.019, 7.795, 3.221], [0.964, 4.491, 4.255], [6.175, 10.9, 5.197], [3.223, 9.298, 8.801], [3.75, 6.019, 10.005], [2.127, 1.229, 9.196], [10.514, 8.607, 8.422], [7.338, 6.537, 3.915], [4.51, 2.06, 0.318]], "Zr": [[5.982, 4.83, 1.621], [5.759, 6.462, 6.696], [9.391, 1.271, 8.213]]}}, "run_times": ["melt and quench on the learned potential PET-MAD-S 1.6 (with VASP's single points, to correct its pressure), 6 runs (99 to 103 atoms): 3,471 to 6,183 s each on 4 vCPUs (AMD EPYC, Intel Xeon).", "r²SCAN+rVV10 relaxation in VASP, 6 runs (99 to 103 atoms): 347 to 1,355 s each on 16 vCPUs (AMD EPYC, Intel Xeon).", "r²SCAN response to a field in VASP, 4 runs (99 to 103 atoms): 1,469 to 2,525 s each on 16 vCPUs (AMD EPYC).", "r²SCAN+rVV10 force constants in VASP, 4 runs (99 to 103 atoms): 502 to 973 s each on 16 vCPUs (AMD EPYC, Intel Xeon).", "r²SCAN+rVV10 elastic constants in VASP, 6 runs (99 to 103 atoms): 723 to 1,496 s each on 16 vCPUs (AMD EPYC, Intel Xeon).", "HSE06 levels in VASP, 4 runs (99 to 103 atoms): 234 to 315 s each on 16 vCPUs (AMD EPYC, Intel Xeon).", "r²SCAN optical spectrum in VASP, 4 runs (99 to 103 atoms): 503 to 949 s each on 16 vCPUs (AMD EPYC, Intel Xeon)."]}